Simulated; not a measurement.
{"material": "amorphous SiO₂/largely crystalline HfO₂ with an oxide layer of 75% Zr and 25% Na", "family": "dipole layers between amorphous silica and largely crystalline hafnia", "design": {"dopant": "Zr", "codopant": "Na", "share": 25}, "added_cations_1e14_per_cm2": {"Na": 1.81, "Zr": 5.44}, "method": "Learned potentials made this structure. NEP89 quenched the two films, and PET-MAD relaxed them, and then, with every mass set to 25 u, melted the middle of the stack at 5000 K, held it at 3200 K for 4.5 ps, cooled it to 1400 K in 9 ps and then to 100 K, and relaxed it. r²SCAN at 500 eV (PAW, Γ point, dipole correction) then relaxed it for up to 12 steps, towards 0.12 eV/Å. Atoms tagged 0 stayed where the potentials put them, and those tagged 2 moved as one body. The undoped stacks' and crystalline oxides' values were calculated beforehand in the DFT code, with the same PAW files. A threshold shift is the vacuum step of a blank, which is the same stack with a layer of HfO₂, less this stack's.", "check_against_measurements": "This method missed its check: for six elements, differences between mean shifts were 0.32 V off, where 0.25 was allowed and predicting no change gives 0.44. That supports a large change's direction, and not its size. The other quantities are unchecked. No measured shift was compared for Na. No measured shift was compared for Zr.", "limits": "There is no silicon channel, gate metal or fixed charge, and the layer was put at the interface by hand. The potentials have no explicit long-range electrostatics. PET-MAD's energies favour large dipoles more than r²SCAN's do, so it probably exaggerates differences between layers. The slab's free faces can set its gap. The melt's height is fixed by an assumed volume for each oxide, which the added thickness mostly repeats.", "note": "This is one small glass. Its step scatters from glass to glass by 0.6 to 1.2 V, depending on the layer, so only the mean of many is a prediction. A state's shares are as the DFT code divides it among the atoms, and another division would give other shares.", "zero_of_the_shifts": "The blank only adds HfO₂ to HfO₂, which should shift nothing, yet its vacuum step lies 0.26 ± 0.05 V from that of the stack with no layer, for an unknown cause. So the zero of these shifts is unsure by about that much, and those from the blank were mostly more negative than the measured ones.", "threshold_shift_of_all_cells_V": {"mean": -0.462, "standard_error": 0.076, "cells": 128, "mean_from_the_stack_with_no_layer": -0.198}, "r2SCAN": {"vacuum_step_hafnia_less_silica_eV": -2.184, "slab_gap_eV": 2.839, "highest_filled_state_shares": {"O": 0.92, "Si": 0.08, "Hf": 0.0, "Na": 0.0, "Zr": 0.0}, "lowest_empty_state_shares": {"O": 0.4, "Si": 0.0, "Hf": 0.6, "Na": 0.0, "Zr": 0.0}, "threshold_shift_V": 0.599, "largest_force_left_eV_per_angstrom": 0.096, "dopants": {"Na": {"effective_coordination_number": 3.8, "oxygen_bond_angstrom": 2.441, "share_of_its_oxygens_on_Si": 0.75, "share_of_its_oxygens_on_Hf": 0.38}, "Zr": {"effective_coordination_number": 4.89, "oxygen_bond_angstrom": 2.053, "share_of_its_oxygens_on_Si": 0.58, "share_of_its_oxygens_on_Hf": 0.33}}, "Si_O_Si_bridges": 40, "oxygens_on_one_Si": 16, "O_O_bonds": 0}, "structure_from_the_learned_potentials": {"cell_angstrom": [10.5, 10.5, 29.0], "elements": "O O Si O O O O Si O O O Si O O O Si O Si Si O O O O O O O Si O Si Si O O O Si O O Si O Si O Si O O O O Si O O Si O Si O O O O Si O O Si O O Si Si O O Si Si O Si Si O O O Hf O Hf O Hf Hf Hf Hf Hf O O O O O Hf O O O O O O O Hf O Hf O Hf O Hf O O Hf O Hf O Hf O O O Hf O O O O Hf O O O O O Hf O Hf Hf O O O Hf O Hf O O O O Hf O Hf O O O O Na Zr O O O O Zr O O O Zr O Na Zr O O Zr O Zr O O", "tags": "011101100111100111110100110110010101000001100110000011000111101100001101111222121222221211121211222122211122121111222122121211211211111122222121111111111111111111111", "positions_angstrom": [[8.967, 6.445, 8.415], [10.182, 0.024, 13.554], [2.253, 2.8, 11.958], [5.165, 6.658, 10.028], [9.405, 0.626, 8.301], [7.942, 5.532, 12.484], [9.458, 5.008, 10.577], [9.169, 3.607, 6.546], [5.308, 5.463, 5.587], [7.917, 3.083, 11.163], [8.449, 7.974, 13.308], [7.626, 7.126, 12.179], [3.369, 7.536, 11.691], [7.286, 8.563, 8.178], [1.901, 3.538, 7.828], [0.657, 0.134, 12.269], [7.91, 1.242, 12.965], [2.009, 4.37, 9.234], [9.414, 10.424, 9.727], [2.816, 9.521, 9.949], [4.008, 9.13, 7.668], [3.468, 4.946, 9.452], [6.119, 5.39, 8.02], [0.86, 5.498, 9.088], [6.804, 2.602, 16.246], [4.234, 9.917, 12.176], [3.455, 10.267, 8.663], [9.931, 3.646, 12.779], [3.047, 9.096, 11.494], [6.698, 5.622, 6.468], [3.082, 10.198, 5.506], [8.041, 0.418, 10.425], [2.336, 0.606, 7.839], [7.524, 1.55, 11.452], [7.866, 4.524, 6.121], [1.294, 1.616, 12.54], [9.377, 0.523, 6.674], [7.292, 7.122, 6.112], [1.704, 3.716, 6.225], [3.676, 7.601, 5.372], [1.979, 0.696, 6.244], [0.059, 0.322, 10.782], [6.028, 7.386, 12.371], [3.804, 6.419, 7.552], [4.608, 0.813, 9.186], [6.633, 3.55, 14.948], [5.905, 1.382, 11.399], [8.884, 2.026, 6.222], [8.414, 7.812, 9.089], [9.402, 3.874, 8.131], [4.685, 5.792, 8.743], [0.396, 0.261, 6.096], [1.679, 3.549, 10.644], [3.653, 2.104, 11.485], [2.661, 4.949, 5.662], [9.754, 5.168, 9.036], [0.123, 4.007, 5.864], [0.52, 5.046, 16.444], [8.777, 4.286, 11.826], [4.421, 5.367, 12.447], [7.924, 7.476, 10.616], [7.172, 8.71, 6.545], [1.959, 5.74, 16.615], [5.385, 3.339, 9.622], [8.358, 9.813, 6.176], [4.127, 9.036, 6.051], [3.829, 6.07, 5.969], [2.122, 2.226, 5.668], [4.763, 6.703, 11.6], [4.873, 2.038, 10.238], [5.762, 9.239, 5.879], [9.61, 8.86, 9.376], [8.888, 1.916, 17.9], [7.194, 3.096, 18.325], [0.294, 1.718, 19.43], [3.769, 9.343, 22.093], [0.267, 5.462, 23.573], [2.016, 1.506, 23.197], [3.776, 8.392, 18.308], [7.264, 4.099, 22.103], [5.501, 5.783, 19.507], [2.017, 6.758, 23.201], [9.007, 5.509, 21.622], [7.269, 7.906, 23.628], [9.005, 0.258, 21.61], [0.267, 7.904, 23.624], [3.829, 9.586, 19.934], [0.266, 4.096, 22.099], [7.158, 9.58, 19.92], [2.046, 9.629, 17.996], [7.282, 4.364, 19.982], [5.52, 8.228, 21.812], [5.456, 7.226, 17.972], [2.016, 5.508, 21.618], [0.325, 6.953, 19.534], [0.159, 8.444, 18.036], [7.264, 2.654, 23.626], [7.266, 9.345, 22.094], [9.013, 2.982, 21.81], [9.021, 5.76, 19.436], [9.016, 8.228, 21.809], [0.266, 9.344, 22.095], [7.261, 0.212, 23.568], [0.326, 4.376, 19.676], [7.262, 8.322, 18.239], [0.284, 9.685, 19.931], [9.012, 1.508, 23.196], [5.515, 2.982, 21.812], [1.943, 0.548, 19.446], [5.518, 5.51, 21.62], [3.67, 1.634, 19.636], [5.484, 9.739, 17.868], [0.013, 3.11, 17.805], [5.54, 4.37, 18.084], [3.768, 0.209, 23.566], [2.018, 2.979, 21.807], [0.267, 2.652, 23.619], [9.049, 0.572, 19.521], [5.514, 0.259, 21.608], [3.767, 7.903, 23.624], [8.816, 4.404, 17.902], [2.017, 8.229, 21.809], [7.264, 6.847, 19.719], [5.518, 6.758, 23.206], [8.942, 7.13, 17.882], [3.86, 3.135, 18.181], [5.514, 1.504, 23.196], [5.736, 0.09, 14.73], [3.736, 4.343, 19.971], [0.258, 0.211, 23.566], [5.478, 0.488, 19.547], [5.483, 1.758, 17.946], [1.982, 5.762, 19.566], [8.994, 9.681, 18.12], [2.037, 2.105, 17.579], [10.369, 8.484, 15.999], [7.263, 5.462, 23.584], [9.015, 6.759, 23.205], [3.763, 2.651, 23.626], [3.767, 4.095, 22.1], [2.014, 0.256, 21.614], [2.59, 4.801, 17.833], [3.766, 5.461, 23.575], [3.658, 6.941, 19.7], [8.714, 5.688, 15.957], [8.982, 9.212, 14.852], [5.5, 2.927, 13.912], [2.039, 7.146, 17.519], [0.198, 2.46, 15.699], [5.991, 5.025, 15.194], [6.645, 0.428, 16.32], [8.486, 0.633, 15.443], [1.653, 9.38, 12.282], [2.782, 5.871, 15.236], [2.229, 2.239, 15.394], [8.169, 3.677, 14.521], [0.832, 5.289, 13.721], [4.218, 4.715, 14.286], [3.142, 0.859, 14.464], [2.505, 3.558, 13.432], [9.356, 2.079, 14.123], [7.41, 8.907, 16.201], [4.767, 0.947, 13.267], [3.724, 3.353, 16.0], [7.233, 1.629, 19.768]]}, "structure_after_r2SCAN": {"cell_angstrom": [10.5, 10.5, 29.0], "elements": "O O Si O O O O Si O O O Si O O O Si O Si Si O O O O O O O Si O Si Si O O O Si O O Si O Si O Si O O O O Si O O Si O Si O O O O Si O O Si O O Si Si O O Si Si O Si Si O O O Hf O Hf O Hf Hf Hf Hf Hf O O O O O Hf O O O O O O O Hf O Hf O Hf O Hf O O Hf O Hf O Hf O O O Hf O O O O Hf O O O O O Hf O Hf Hf O O O Hf O Hf O O O O Hf O Hf O O O O Na Zr O O O O Zr O O O Zr O Na Zr O O Zr O Zr O O", "tags": "011101100111100111110100110110010101000001100110000011000111101100001101111222121222221211121211222122211122121111222122121211211211111122222121111111111111111111111", "positions_angstrom": [[8.967, 6.445, 8.415], [10.107, -0.047, 13.426], [2.216, 2.759, 11.901], [5.169, 6.681, 10.009], [9.405, 0.626, 8.301], [7.805, 5.42, 12.38], [9.473, 5.031, 10.583], [9.169, 3.607, 6.546], [5.308, 5.463, 5.587], [7.958, 3.015, 11.012], [8.453, 7.816, 13.239], [7.562, 7.033, 12.12], [3.322, 7.498, 11.665], [7.286, 8.563, 8.178], [1.901, 3.538, 7.828], [0.65, 0.105, 12.208], [7.817, 1.216, 12.886], [2.006, 4.378, 9.22], [9.419, 10.392, 9.7], [2.791, 9.507, 9.922], [4.008, 9.13, 7.668], [3.425, 5.02, 9.484], [6.119, 5.39, 8.02], [0.86, 5.498, 9.088], [6.713, 2.514, 16.087], [4.298, 9.851, 12.073], [3.455, 10.267, 8.663], [9.891, 3.609, 12.708], [3.059, 9.068, 11.449], [6.698, 5.622, 6.468], [3.082, 10.198, 5.506], [8.031, 0.325, 10.406], [2.336, 0.606, 7.839], [7.501, 1.511, 11.353], [7.866, 4.524, 6.121], [1.23, 1.606, 12.537], [9.377, 0.523, 6.674], [7.292, 7.122, 6.112], [1.704, 3.716, 6.225], [3.676, 7.601, 5.372], [1.979, 0.696, 6.244], [0.082, 0.327, 10.721], [5.981, 7.335, 12.37], [3.804, 6.419, 7.552], [4.608, 0.813, 9.186], [6.59, 3.491, 14.813], [5.886, 1.423, 11.304], [8.884, 2.026, 6.222], [8.414, 7.812, 9.089], [9.402, 3.874, 8.131], [4.685, 5.792, 8.743], [0.396, 0.261, 6.096], [1.646, 3.517, 10.603], [3.6, 2.041, 11.427], [2.661, 4.949, 5.662], [9.754, 5.168, 9.036], [0.123, 4.007, 5.864], [0.436, 4.934, 16.236], [8.737, 4.235, 11.747], [4.376, 5.309, 12.35], [7.887, 7.46, 10.593], [7.172, 8.71, 6.545], [1.858, 5.642, 16.426], [5.284, 3.397, 9.578], [8.358, 9.813, 6.176], [4.127, 9.036, 6.051], [3.829, 6.07, 5.969], [2.122, 2.226, 5.668], [4.725, 6.676, 11.563], [4.827, 2.074, 10.182], [5.762, 9.239, 5.879], [9.63, 8.83, 9.379], [8.778, 1.801, 17.71], [7.099, 2.997, 18.146], [0.195, 1.606, 19.222], [3.661, 9.23, 21.876], [0.16, 5.349, 23.356], [1.908, 1.394, 22.979], [3.675, 8.288, 18.09], [7.156, 3.986, 21.886], [5.387, 5.686, 19.293], [1.909, 6.646, 22.984], [8.899, 5.397, 21.404], [7.161, 7.794, 23.411], [8.897, 0.146, 21.393], [0.159, 7.792, 23.407], [3.725, 9.471, 19.721], [0.159, 3.983, 21.881], [7.057, 9.458, 19.708], [1.952, 9.524, 17.789], [7.192, 4.259, 19.782], [5.412, 8.116, 21.595], [5.35, 7.112, 17.761], [1.908, 5.396, 21.401], [0.217, 6.845, 19.351], [0.066, 8.336, 17.855], [7.156, 2.541, 23.409], [7.158, 9.232, 21.876], [8.905, 2.87, 21.592], [8.924, 5.649, 19.22], [8.908, 8.116, 21.592], [0.158, 9.231, 21.878], [7.153, 0.099, 23.35], [0.226, 4.268, 19.48], [7.161, 8.197, 18.022], [0.186, 9.581, 19.72], [8.904, 1.396, 22.978], [5.407, 2.87, 21.595], [1.851, 0.452, 19.221], [5.41, 5.398, 21.402], [3.575, 1.521, 19.458], [5.394, 9.626, 17.665], [-0.091, 2.99, 17.612], [5.442, 4.266, 17.9], [3.66, 0.096, 23.349], [1.91, 2.867, 21.59], [0.159, 2.54, 23.402], [8.945, 0.46, 19.314], [5.406, 0.147, 21.391], [3.659, 7.791, 23.406], [8.724, 4.292, 17.696], [1.909, 8.117, 21.592], [7.161, 6.729, 19.499], [5.41, 6.645, 22.989], [8.853, 7.018, 17.676], [3.762, 3.027, 17.997], [5.407, 1.392, 22.979], [5.699, 0.005, 14.616], [3.627, 4.241, 19.768], [0.151, 0.099, 23.349], [5.373, 0.372, 19.339], [5.382, 1.657, 17.764], [1.876, 5.659, 19.358], [8.892, 9.577, 17.918], [1.97, 1.991, 17.408], [10.329, 8.392, 15.833], [7.156, 5.35, 23.366], [8.908, 6.647, 22.988], [3.656, 2.539, 23.408], [3.659, 3.983, 21.883], [1.906, 0.144, 21.396], [2.499, 4.702, 17.634], [3.659, 5.349, 23.358], [3.55, 6.844, 19.487], [8.714, 5.596, 15.707], [8.934, 9.125, 14.712], [5.464, 2.896, 13.768], [1.917, 7.034, 17.347], [0.136, 2.326, 15.573], [5.96, 4.964, 15.087], [6.624, 0.344, 16.188], [8.438, 0.553, 15.302], [1.692, 9.398, 12.266], [2.714, 5.828, 15.076], [2.173, 2.166, 15.208], [8.137, 3.609, 14.434], [0.885, 5.35, 13.367], [4.183, 4.676, 14.19], [3.141, 0.819, 14.299], [2.465, 3.534, 13.349], [9.316, 2.019, 14.002], [7.342, 8.803, 16.015], [4.8, 0.898, 13.144], [3.662, 3.271, 15.839], [7.125, 1.512, 19.574]]}, "run_times": ["melt and quench of 2 cells with the learned potential PET-MAD, 64 runs (165 atoms): 2,110 to 6,546 s each on 4 vCPUs (AMD EPYC, Intel Xeon).", "r²SCAN relaxation, 128 runs (165 atoms): 109 to 1,124 s each on 16 vCPUs (AMD EPYC, Intel Xeon).", "HSE06 single point, 4 runs (165 atoms): 453 to 757 s each on 16 vCPUs (AMD EPYC)."]}